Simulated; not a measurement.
{"property": "adsorption energy", "adsorbate": "SiHCl3", "adsorbate_name": "trichlorosilane", "adsorbate_formula": "HCl3Si", "surface": "TiN(111), with a full layer of NH in the places of the next N", "series": ["Adsorption of the chlorosilanes on TiN(111), with a full layer of NH in the places of the next N, changing the number of Cl", "Adsorption of SiHCl3 on NHx-ended nitrides, changing the nitride", "Adsorption of SiHCl3 on TiN(111), changing how the surface is ended"], "definition": "The energy of the slab with one adsorbate, less those of the relaxed clean slab and the free adsorbate, so that a negative one means binding. It has no zero-point, thermal or spin–orbit term.", "method": "Plane-wave PAW DFT, with a dipole correction and Gaussian smearing of 0.2 eV, extrapolated to none. r²SCAN+rVV10 relaxed the slabs at a cutoff of 570 eV with a shifted 2×2 mesh, and their energies are single points with a shifted 3×3 mesh. rev-vdW-DF2 and vdW-DF2 each relaxed the lowest structure and its references again, with no search of its own (so a looser form may be lower in it) and with the slab scaled to its own lattice, at 510 eV (570 for vdW-DF2). The free adsorbate is in a box, at Γ with 0.01 eV of smearing. The DFT code's cutoffs are the middle of a smooth edge, and its single points have its search for lower electronic states. The slab's runs have no spin.", "slab": "The slab was cut from the bulk crystal, with 7 atomic layers, of which 4 are Ti. The lowest 3 are held at the bulk's places. A held layer of O covers its back. Its cell has 48 Ti, 48 N, 12 H and 12 O, and one adsorbate on one side, which is 1.08 per nm².", "search": "The learned potential PET-MAD with D3 and another learned potential proposed poses from 208 starts and 48 further moves. DFT took a few steps in 10 trials, and went on to relax 4. The search was for the whole molecule, and didn't look for its reactions, whose products may lie much lower. Starts were put in contact, so a barrier may lie between the gas and a structure here.", "known_errors": "This sort of face wasn't checked against measurements. On others r²SCAN+rVV10 mostly bound small adsorbates too strongly, with mean errors of 23% for atoms, radicals and CO on bare metals, 31% for other molecules there and 41% on bare conducting compounds. Against the RPA on its own structures, on Cu, Ru, Mo and TiN, r²SCAN+rVV10 bound molecules more strongly by 0.42 eV on average (44%, in 38 cases), and atoms and radicals by 0.45 eV (12%, in 17). rev-vdW-DF2 did so by 21% and 13%. In 70 random cases, two searches that were at least as thorough as this one differed by over 0.05 eV in five (by up to 1.2 eV, or about 50%), and in a sixth only one of them found a minimum with the molecule whole. So a lower structure is missed in a few per cent or more. In 25 cases, 1.3 to 2 times the area moved the energy by 0.02 eV on average (1%), and 0.19 at most. On ten metallic faces two more held layers moved CO's and O's energies by 0.06 eV on average (2%), and by 0.13 at most.", "notes": ["The full, ordered layer is an idealised ending."], "adsorption_energy_eV": {"r²SCAN+rVV10": -0.39, "rev-vdW-DF2": -0.34, "vdW-DF2": -0.38}, "agreement": "The 3 functionals agree on the sign. They span 0.05 eV, or 13% of r²SCAN+rVV10's value.", "in_r²SCAN+rVV10": {"geometry": {"about": "A bond here is a distance within 0.4 Å of the sum of two covalent radii, or 0.3 Å with H.", "binding": "No atom of it is within bonding distance of the surface, and it has no ordinary hydrogen bond.", "pair_that_comes_nearest_to_a_bond_ang": {"adsorbate Cl to surface H": 2.81}, "height_of_its_lowest_Cl_over_the_outermost_N_ang": 3.34, "its_most_changed_bonds_free_and_adsorbed_ang": {"Si–Cl": [[2.03, 2.031], [2.03, 2.031], [2.03, 2.031]], "Si–H": [[1.466, 1.467]]}, "largest_move_in_the_slab_but_for_H_ang": {"Ti": 0.01}, "shortest_distance_to_its_periodic_images_ang": 7.44}, "parts_of_the_energy_eV": {"straining_the_slab": 0.0, "straining_the_adsorbate": 0.0, "joining_the_two_in_those_shapes": -0.39}, "rVV10's_term_within_the_whole_eV": -0.31, "bader_charges_e": {"net_on_the_adsorbate's_atoms": 0.0}, "dipole_of_the_free_adsorbate_debye": 0.76, "work_function_clean_and_covered_eV": [2.49, 2.23], "vibrations": {"about": "Harmonic and unscaled. The slab is fixed. Modes against the surface are rough, and those under 100 cm⁻¹ aren't listed.", "free_per_cm": [2303, 805, 803, 595, 593, 489, 250, 173, 173], "adsorbed_per_cm": [2297, 798, 798, 588, 588, 486, 245, 171, 171], "change_of_zero_point_energy_on_adsorption_eV": 0.01}, "structure": {"about": "In Å, from the slab's nearest atom, with z along the outward normal.", "cell_ang": [[10.347, 0.0, 0.0], [-5.174, 8.961, 0.0], [0.0, 0.0, 31.0]], "adsorbate": ["Si -1.74 2.99 3.00", "H -1.74 2.99 4.47", "Cl -0.62 4.54 2.33", "Cl -3.65 3.19 2.33", "Cl -0.96 1.24 2.33"], "nearest_atoms_of_the_slab": ["H 0.00 0.00 0.00", "H -5.20 2.98 0.00", "H -0.02 6.00 0.00", "H 0.02 2.99 0.00", "H -2.62 1.47 0.00", "H -2.62 4.52 0.00", "N -5.19 3.00 -1.01", "N -0.01 0.02 -1.01", "N -0.01 5.99 -1.01", "N -0.01 3.00 -1.01", "N -2.60 1.51 -1.01", "N -2.60 4.50 -1.01"]}}, "as_the_other_functionals_relaxed_it": {"rev-vdW-DF2": {"lattice_longer_by_percent": 0.1, "distance_from_its_Cl_to_H_ang": 2.83}, "vdW-DF2": {"lattice_longer_by_percent": 2.5, "distance_from_its_Cl_to_H_ang": 2.82}}, "orbital_levels_from_the_vacuum_eV": {"about": "An empty level within 1.2 eV of the vacuum is left out.", "r²SCAN+rVV10": {"free_adsorbate": {"highest_filled": -8.33}}}, "runs_below": "They are those on the slab with its adsorbate, and any that ran out of memory. The references' had like inputs, and are left out with their warnings. The first steps were stopped after six on purpose, which the DFT code can call a failure.", "run_times": ["relaxations with a learned potential, and not DFT (125 atoms): 17 s on one shared H100.", "search for poses with the learned potential PET-MAD-S 1.6.0 and D3 (125 atoms): 1,448 s on 16 vCPUs (AMD EPYC).", "r²SCAN+rVV10 first steps from several poses in the DFT code, 3 runs (125 atoms): 564 to 1,036 s each on 8 vCPUs (AMD EPYC).", "r²SCAN+rVV10 relaxation, 2 runs (125 atoms): 113 to 115 s each on 8 vCPUs (AMD EPYC).", "r²SCAN+rVV10 forces at displaced structures, for vibrations, in the DFT code (125 atoms): 3,343 s on 8 vCPUs (AMD EPYC).", "run in the DFT code that needed more memory, 2 runs: 398 to 692 s each on 8 vCPUs (AMD EPYC).", "r²SCAN+rVV10 single point (125 atoms): 504 s on 16 vCPUs (AMD EPYC).", "r²SCAN+rVV10 single point, 3 runs (125 atoms): 499 to 734 s each on 8 vCPUs (AMD EPYC).", "rev-vdW-DF2 relaxation (125 atoms): 552 s on 8 vCPUs (AMD EPYC).", "rev-vdW-DF2 single point (125 atoms): 140 s on 8 vCPUs (AMD EPYC).", "vdW-DF2 relaxation (125 atoms): 931 s on 8 vCPUs (AMD EPYC).", "vdW-DF2 single point (125 atoms): 130 s on 16 vCPUs (AMD EPYC)."]}